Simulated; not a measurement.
{"formula": "Cs6Au3ClF2", "space_group": "C2/m", "property": "Bader charges", "method": {"name": "r²SCAN+rVV10, with Bader's analysis of the density", "program": "our DFT code", "known_error": "In our tests on over 100 crystals, our DFT code's and VASP's mean charges of an element differed by 0.01 e in the median, and by about 0.3 e at most, in perchlorates, where our DFT code's match a calculation with all the electrons."}, "notes": ["A Bader charge is not an oxidation state: in a salt it's usually smaller, and in an alloy it also counts how the atoms share the space.", "Our own script averages the atoms' charges, and gives any maximum of the density on a bond between two like atoms of a non-metal or metalloid to those atoms.", "The values leave out spin–orbit coupling.", "The remaining notes are on the crystal's structure and ground state.", "In our tests on compounds of Rh, Ir, Pd, Pt or Au with oxygen or a halogen, the gap in r²SCAN+rVV10 was typically 30 to 50% narrower than HSE06's, which may itself be too wide."], "caution": "The crystal's structure or ground state is in some doubt; see the notes after the results.", "values": {"mean_charges_e": {"Cs": 0.82, "Au": -0.76, "Cl": -0.84, "F": -0.89}, "mean_basin_volumes_Å3": {"Cs": 37.6, "Au": 43.8, "Cl": 36.7, "F": 18.8}}, "structure": {"cell": {"a": 8.132, "b": 13.012, "c": 8.45, "beta": 105.32}, "sites": [["Cs", "4i", 0.1893, 0, 0.686], ["Cs", "8j", 0.2508, 0.3118, 0.7289], ["Au", "2a", 0, 0, 0], ["Au", "4g", 0, 0.3882, 0], ["Cl", "2d", 0, 0.5, 0.5], ["F", "4h", 0, 0.1741, 0.5]], "relaxed_in": "r²SCAN+rVV10", "starting_structure": "a calculated one from the Alexandria database"}, "ground_state": {"method": "r²SCAN+rVV10", "program": "our DFT code", "energy_above_hull_meV_per_atom": 81, "magnetic_order": "none"}, "notes_on_the_results": {"notes": ["The remaining notes are on the crystal's structure and ground state.", "The crystal's relaxation moved far from the starting structure."]}, "run_times": {"this_property": ["Our DFT code, r²SCAN+rVV10 single point with Bader charges (12 atoms, 100 k-points): 17 s on 16 vCPUs (Intel Xeon)."]}}